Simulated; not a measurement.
{"formula": "Zr3Rh4Zn", "space_group": "R-3m", "property": "relaxed structure and formation energy", "method": {"name": "r²SCAN", "program": "dft", "known_error": "On alloys and other crystals with few anions or none in our tests, it missed measured formation enthalpies by 0.05 eV per atom and volumes by 1.5% on average. Its competing phases and elements may have used any of our builds. Put on one zero, their energies agreed within 0.13 meV per atom in nine of ten, but about one magnetic run in fifty ended in another state."}, "notes": ["A learned potential took the relaxation's first steps, and DFT finished it. No distortion of lower symmetry was looked for, except any that an order of spins or orbitals brings, so the crystal may be unstable against one.", "The hull is built from a list of measured and predicted phases of these elements, in the same method. Most of those were relaxed by a learned potential and then loosely by DFT, which in a few left the potential's cell as it was.", "In our tests the cohesive energies of 22 transition metals missed by 0.4 eV per atom on average, and a compound carries its elements' errors in proportion.", "The states at the Fermi level are averaged over about 0.1 eV.", "A label such as Zr1 counts that element's sites, in the structure's order.", "The formation energy is relative to ω-Zr (lower in r²SCAN than its usual form), fcc Rh and hcp Zn.", "Our list of phases has no other structure of this formula, so none was compared."], "caution": "Some of these results are doubtful; see the notes after them.", "values": {"formation_energy_eV_per_atom": -0.804, "energy_above_hull_meV_per_atom": 55, "cohesive_energy_eV_per_atom": 5.84, "band_gap_eV": 0.0, "states_at_fermi_level_per_eV_per_atom": 0.8, "unenhanced_sommerfeld_coefficient_mJ_per_K2_per_mol_of_atoms": 1.88, "density_g_per_cm3": 9.34, "volume_Å3_per_atom": 16.69, "magnetic_order": "none", "dimensions_of_bonding": 3, "is_polar": false, "nearest_neighbours_Å": {"Zr–Rh": 2.7, "Rh–Zn": 2.82}, "neighbours": {"Zr1": "8 Rh (2 at 2.70 and 6 at 2.77 Å) and 6 Zr at 3.32 Å", "Zr2": "8 Rh at 2.71 to 2.91 Å, 3 Zn at 3.12 Å and 3 Zr at 3.32 Å", "Rh1": "5 Zr (1 at 2.70, 3 at 2.71 and 1 at 2.72 Å), 3 Zn at 2.82 Å and 3 Rh at 3.19 Å", "Rh2": "7 Zr (3 at 2.77, 3 at 2.87 and 1 at 2.91 Å), 1 Zn at 2.84 Å and 6 Rh (3 at 3.16 and 3 at 3.19 Å)", "Zn": "8 Rh (6 at 2.82 and 2 at 2.84 Å) and 6 Zr at 3.12 Å"}, "lowest_mixture_of_other_formulas": [{"formula": "ZrRh", "space_group": "Pnma", "share_of_atoms": 0.5, "formation_energy_eV_per_atom": -0.871, "structure_is_from": "the Materials Project"}, {"formula": "ZrRh2Zn", "space_group": "Fm-3m", "share_of_atoms": 0.5, "formation_energy_eV_per_atom": -0.848, "structure_is_from": "the Materials Project"}], "energy_above_that_mixture_meV_per_atom": 55}, "structure": {"cell": {"a": 4.549, "c": 22.347}, "sites": [["Zr", "3a", 0, 0, 0], ["Zr", "6c", 0, 0, 0.2423], ["Rh", "6c", 0, 0, 0.1207], ["Rh", "6c", 0, 0, 0.3727], ["Zn", "3b", 0, 0, 0.5]], "relaxed_in": "r²SCAN", "before_relaxation": {"source": "a calculated one from the Alexandria database", "space_group": "R-3m", "cell": {"a": 4.584, "c": 22.526}, "sites": [["Zr", "3a", 0, 0, 0], ["Zr", "6c", 0, 0, 0.2429], ["Rh", "6c", 0, 0, 0.1211], ["Rh", "6c", 0, 0, 0.3724], ["Zn", "3b", 0, 0, 0.5]]}}, "notes_on_the_results": {"notes": ["In a separate calculation of its elastic constants at 0 K, a strain lowered the structure's energy, so it came out mechanically unstable. These values are for it undistorted.", "No lower state came from starting with parallel or opposed spins."]}, "run_times": {"relaxation_and_ground_state": ["The learned potential PET-MAD, first guess at the structure, which DFT may not use (8 atoms): 11 s on 4 vCPUs (AMD EPYC).", "r²SCAN single point, 11 runs: from 7 s (8 atoms, 256 k-points, light settings) to 29 s (16 atoms, 128 k-points, spin-polarised, light settings) on 4 vCPUs (AMD EPYC), summing to 2.9 min.", "r²SCAN relaxation (8 atoms, 256 k-points, 5 steps): 13 s on 4 vCPUs (AMD EPYC).", "r²SCAN single point with band energies (8 atoms, 392 k-points, bands at 180 k-points): 9 s on 16 vCPUs (AMD EPYC).", "Together these used 15 vCPU-minutes."]}}